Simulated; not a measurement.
{"material": "LaPt₂ on ZnO(10-10)", "family": "contacts to zinc oxide and gallium oxide", "design": {"semiconductor": "ZnO", "face": "(10-10)", "contact": "LaPt2"}, "name": "LaPt₂ on ZnO(10-10)", "semiconductor": "ZnO", "semiconductor_face": "(10-10)", "contact": "LaPt2", "contact_structure": "relaxed from COD 1523578", "contact_space_group": "Fd-3m", "spin": "none, so any magnetic order is left out", "terminating_element": null, "segregated_element": null, "method": "Periodic cells of alternating semiconductor and contact, each with two interfaces and its own orientation of the contact, which takes the strain. The learned potential PET-MAD chose each cell's endings and arrangement. Our DFT code then relaxed all but the semiconductor's middle in r²SCAN (PAW, 480 eV). A barrier joins r²SCAN's Fermi level to the bulk's HSE06 band edges through the electrostatic potential in that middle, with spin–orbit coupling in the valence edge. It and the interface energy are means of the cell's two interfaces. The interface energy is against the bulk semiconductor and the strained contact, whose strain energy is the learned potential's, at the chemical potentials given, which are in the middle of any range that is left free, and against the pure element for any added atoms. That with no reservoir has each cell at the potentials that favour it least, of those that the two crystals allow. A relaxation has settled once its forces are under 0.12 eV/Å and the next step promises under 0.03 eV, or once they are under 0.35 eV/Å and two steps have gained under 0.03 eV.", "check_against_measurements": {"summary": "This method failed its comparison with measurements on such contacts. Against published electron barriers of 28 contacts on ZnO and β-Ga₂O₃, it was 0.57 eV off (root mean square), and 0.28 eV too low on average. The difference between two contacts was 0.75 eV off, which is worse than the 0.25 eV of predicting none, as it makes barriers vary with the metal far more than measured ones do. Compounds and interface energies are unchecked. That comparison came before the search was made to favour stoichiometric faces, and a rerun of most of its cases was still worse than predicting none. The calculated gaps of ZnO and β-Ga₂O₃ are only 2.50 and 4.19 eV, against a measured 3.35 (as quoted in Allen's thesis, University of Canterbury, 2008) and 4.88 (as quoted by Mock et al., Physical Review B 96, 245205, 2017), so hole barriers are probably too low. So these values are this method's, and aren't known to be a real contact's.", "properties": {}}, "notes": ["every interface is clean and at 0 K; the search lets the outer 3 to 4 Å of each crystal mix, which for a reactive metal can take up most or all of the contact, as that may be only 11 Å thick", "the search is short and can miss the lowest arrangement, and the barriers have no image lowering or band bending", "the k-mesh is shifted to leave out the zone's centre, so states at a band's very edge aren't sampled; a negative barrier means that the Fermi level lies in the band, and its size is rough", "VASP supplied the band edges' small steps from the k-mesh to the true extrema, and the spin–orbit shift", "in choosing the cells, any more or less O than a stoichiometric face has was priced at whichever end of the semiconductor's range of chemical potentials favours it least"], "caution": "Some of these results are doubtful; see the notes after them.", "electron_barrier_eV": -0.26, "hole_barrier_eV": 2.76, "hse06_band_gap_eV": 2.5, "interface_energy_J_per_m2": -1.08, "interface_energy_with_no_reservoir_J_per_m2": 0.52, "values_are": "means over the cells", "cells_without_a_result": 0, "barrier_standard_error_eV": 0.27, "barrier_standard_error_is": "from the 0.27 eV by which such a contact's cells usually scatter", "chemical_potentials_against_the_elements_eV": {"Zn": -1.64, "O": -1.64, "La": -1.74, "Pt": -0.87}, "cells": [{"contact_face": "(111)", "contact_strains_percent": [1.4, -5.5], "area_angstrom2": 50.8, "formula": "La16O54Pt26Zn51", "electron_barrier_eV": -0.26, "hole_barrier_eV": 2.76, "interface_energy_J_per_m2": -1.08, "rough_electron_barriers_at_the_semiconductors_upper_and_lower_faces_from_the_field_in_its_middle_eV": [-0.17, -0.34], "k_mesh": [6, 4, 1], "largest_force_eV_per_angstrom": 0.032, "relaxation_settled": true, "thickest_mixed_layer_angstrom": 2.8, "contact_atoms": 42, "contact_atoms_over_3.6_angstrom_from_the_semiconductors": 26, "structure_from_the_learned_potential": {"lattice_angstrom": [[0.0, 5.226, 0.0], [-9.716, 0.0, 0.0], [4.377, 0.215, 42.131]], "species": ["Pt", "Pt", "Pt", "Pt", "Pt", "Pt", "Pt", "La", "Pt", "La", "La", "O", "O", "O", "La", "Zn", "O", "O", "Zn", "Zn", "O", "O", "O", "O", "Zn", "Zn", "Zn", "Zn", "O", "O", "Zn", "Zn", "O", "O", "O", "O", "Zn", "Zn", "Zn", "Zn", "O", "Zn", "O", "Zn", "O", "Zn", "O", "Zn", "O", "Zn", "O", "Zn", "O", "Zn", "O", "Zn", "O", "Zn", "O", "Zn", "O", "Zn", "O", "Zn", "O", "Zn", "O", "Zn", "O", "Zn", "O", "Zn", "O", "Zn", "O", "Zn", "O", "Zn", "O", "Zn", "O", "Zn", "O", "Zn", "O", "Zn", "O", "Zn", "Zn", "Zn", "O", "O", "O", "O", "Zn", "Zn", "O", "O", "Zn", "Zn", "Zn", "Zn", "O", "O", "O", "O", "O", "Zn", "Zn", "Zn", "O", "Zn", "O", "O", "La", "Zn", "O", "La", "La", "Pt", "Pt", "La", "Zn", "Pt", "Pt", "Pt", "Pt", "Pt", "Pt", "La", "La", "Pt", "Pt", "La", "La", "Pt", "Pt", "Pt", "Pt", "Pt", "Pt", "La", "La", "Pt", "Pt", "La", "La"], "cartesian_positions_angstrom": [[-4.911, 3.725, -16.604], [-4.9, 1.082, -16.552], [-7.505, 4.972, -16.389], [-0.242, 0.893, -16.177], [-2.514, 2.407, -16.083], [-0.045, 3.519, -15.697], [-7.32, 2.606, -14.656], [-2.416, 5.083, -14.237], [-4.587, 2.496, -14.286], [-6.279, 5.151, -13.525], [-9.23, 2.184, -12.433], [-1.507, 0.794, -12.309], [-8.05, 0.328, -12.156], [-4.358, 5.224, -12.13], [-3.53, 2.217, -11.84], [-1.565, 5.14, -10.449], [-8.18, 3.032, -10.376], [-1.662, 3.157, -10.379], [-8.071, 5.014, -10.284], [-4.815, 4.994, -10.2], [-4.783, 3.038, -10.048], [-9.709, 0.543, -9.431], [-3.154, 0.602, -9.407], [-6.451, 0.467, -9.394], [-6.546, 2.455, -9.384], [-0.054, 2.532, -9.297], [-3.109, 2.561, -9.031], [-9.712, 5.197, -7.506], [-6.508, 3.168, -7.53], [-0.01, 3.212, -7.491], [-6.481, 5.151, -7.471], [-3.22, 5.242, -7.454], [-3.218, 3.273, -7.304], [-4.864, 0.614, -6.573], [-8.099, 0.591, -6.572], [-1.592, 0.628, -6.557], [-8.099, 2.574, -6.534], [-4.918, 2.596, -6.514], [-1.566, 2.598, -6.449], [-4.858, 0.006, -4.662], [-4.865, 3.251, -4.677], [-1.618, 0.016, -4.652], [-1.614, 3.268, -4.64], [-8.098, -0.001, -4.663], [-8.099, 3.24, -4.696], [-6.478, 2.62, -3.74], [-6.478, 0.64, -3.74], [-3.239, 2.62, -3.74], [-3.239, 0.64, -3.74], [0.0, 2.62, -3.74], [0.0, 0.64, -3.74], [-3.239, 0.008, -1.87], [-3.239, 3.253, -1.87], [0.0, 0.008, -1.87], [0.0, 3.253, -1.87], [-6.478, 0.008, -1.87], [-6.478, 3.253, -1.87], [-4.858, 2.62, -0.935], [-4.858, 0.64, -0.935], [-1.619, 2.62, -0.935], [-1.619, 0.64, -0.935], [-8.097, 2.62, -0.935], [-8.097, 0.64, -0.935], [-1.619, 0.008, 0.935], [-1.619, 3.253, 0.935], [-8.097, 0.008, 0.935], [-8.097, 3.253, 0.935], [-4.858, 0.008, 0.935], [-4.858, 3.253, 0.935], [-3.239, 2.62, 1.87], [-3.239, 0.64, 1.87], [0.0, 2.62, 1.87], [0.0, 0.64, 1.87], [-6.478, 2.62, 1.87], [-6.478, 0.64, 1.87], [0.0, 0.008, 3.74], [0.0, 3.253, 3.74], [-6.478, 0.008, 3.74], [-6.478, 3.253, 3.74], [-3.239, 0.008, 3.74], [-3.239, 3.253, 3.74], [-1.623, 2.616, 4.657], [-1.621, 0.633, 4.693], [-8.096, 2.62, 4.645], [-8.101, 0.643, 4.668], [-4.855, 2.619, 4.652], [-4.855, 0.639, 4.679], [-8.131, 5.212, 6.496], [-4.827, 5.208, 6.511], [-1.637, 5.2, 6.529], [-8.09, 3.235, 6.546], [-4.824, 3.231, 6.553], [-1.637, 3.22, 6.564], [-6.485, 0.629, 7.391], [-6.457, 2.604, 7.422], [-9.714, 2.586, 7.427], [-0.015, 0.606, 7.484], [-3.237, 0.588, 7.532], [-3.237, 2.571, 7.5], [-6.526, 5.171, 9.166], [-0.045, 5.18, 9.311], [-3.239, 5.12, 9.353], [-9.703, 3.206, 9.319], [-6.39, 3.212, 9.34], [-3.248, 3.137, 9.447], [-4.92, 0.498, 10.229], [-8.075, 0.651, 10.218], [-8.056, 2.641, 10.225], [-1.561, 2.518, 10.255], [-4.861, 2.457, 10.325], [-1.645, 0.528, 10.372], [-8.722, 0.156, 11.985], [-7.827, 3.531, 11.949], [-1.399, 3.156, 12.11], [-5.748, 4.954, 12.242], [-1.821, 5.154, 12.256], [-5.129, 2.645, 12.434], [-3.106, 2.577, 13.589], [-9.327, 2.864, 13.556], [-3.406, 5.201, 14.286], [-7.981, 0.309, 14.362], [-6.218, 2.553, 14.911], [-0.905, 0.272, 15.012], [-1.628, 2.551, 16.39], [-8.966, 3.998, 16.498], [-6.496, 5.206, 16.694], [-4.096, 3.879, 16.609], [-4.094, 1.276, 16.651], [-8.859, 1.412, 16.793], [-1.666, 5.198, 17.966], [-6.522, 2.636, 18.379], [-8.031, 5.198, 19.02], [-3.247, 2.615, 18.904], [-9.752, 2.607, 19.485], [-4.768, 5.23, 19.561], [-7.21, 3.903, 21.325], [-2.367, 1.301, 21.153], [-9.653, 5.223, 21.196], [-4.776, 2.606, 21.321], [-7.196, 1.292, 21.325], [-2.364, 3.914, 21.169], [-9.665, 2.608, 22.889], [-4.69, 5.22, 22.993], [-6.336, 2.623, 23.661], [-1.579, 5.246, 23.422], [-7.83, 5.195, 24.287], [-3.158, 2.594, 24.521]]}, "structure_relaxed_in_r2scan": {"lattice_angstrom": [[0.0, 5.226, 0.0], [-9.716, 0.0, 0.0], [4.369, 0.137, 42.172]], "species": ["Pt", "Pt", "Pt", "Pt", "Pt", "Pt", "Pt", "La", "Pt", "La", "La", "O", "O", "O", "La", "Zn", "O", "O", "Zn", "Zn", "O", "O", "O", "O", "Zn", "Zn", "Zn", "Zn", "O", "O", "Zn", "Zn", "O", "O", "O", "O", "Zn", "Zn", "Zn", "Zn", "O", "Zn", "O", "Zn", "O", "Zn", "O", "Zn", "O", "Zn", "O", "Zn", "O", "Zn", "O", "Zn", "O", "Zn", "O", "Zn", "O", "Zn", "O", "Zn", "O", "Zn", "O", "Zn", "O", "Zn", "O", "Zn", "O", "Zn", "O", "Zn", "O", "Zn", "O", "Zn", "O", "Zn", "O", "Zn", "O", "Zn", "O", "Zn", "Zn", "Zn", "O", "O", "O", "O", "Zn", "Zn", "O", "O", "Zn", "Zn", "Zn", "Zn", "O", "O", "O", "O", "O", "Zn", "Zn", "Zn", "O", "Zn", "O", "O", "La", "Zn", "O", "La", "La", "Pt", "Pt", "La", "Zn", "Pt", "Pt", "Pt", "Pt", "Pt", "Pt", "La", "La", "Pt", "Pt", "La", "La", "Pt", "Pt", "Pt", "Pt", "Pt", "Pt", "La", "La", "Pt", "Pt", "La", "La"], "cartesian_positions_angstrom": [[-4.907, 3.754, -16.666], [-4.954, 1.119, -16.594], [-7.506, 5.004, -16.435], [-0.262, 0.903, -16.24], [-2.552, 2.453, -16.095], [-0.054, 3.526, -15.826], [-7.359, 2.686, -14.666], [-2.386, 5.123, -14.269], [-4.646, 2.522, -14.332], [-6.256, 5.174, -13.547], [-9.173, 2.182, -12.454], [-1.488, 0.783, -12.327], [-8.029, 0.312, -12.15], [-4.344, 5.24, -12.124], [-3.542, 2.251, -11.86], [-1.566, 5.154, -10.473], [-8.179, 3.033, -10.369], [-1.665, 3.176, -10.384], [-8.07, 5.011, -10.281], [-4.806, 5.002, -10.204], [-4.784, 3.049, -10.043], [-9.711, 0.544, -9.432], [-3.145, 0.606, -9.405], [-6.447, 0.468, -9.392], [-6.544, 2.454, -9.387], [-0.068, 2.535, -9.311], [-3.105, 2.568, -9.041], [-9.715, 5.196, -7.518], [-6.508, 3.168, -7.524], [-0.012, 3.211, -7.495], [-6.477, 5.15, -7.479], [-3.213, 5.242, -7.466], [-3.215, 3.273, -7.304], [-4.859, 0.612, -6.573], [-8.099, 0.59, -6.576], [-1.589, 0.629, -6.553], [-8.102, 2.573, -6.539], [-4.914, 2.593, -6.518], [-1.565, 2.598, -6.449], [-4.858, 0.006, -4.67], [-4.865, 3.25, -4.674], [-1.618, 0.014, -4.659], [-1.614, 3.267, -4.635], [-8.098, -0.0, -4.673], [-8.099, 3.241, -4.694], [-6.478, 2.62, -3.74], [-6.478, 0.64, -3.74], [-3.239, 2.62, -3.74], [-3.239, 0.64, -3.74], [0.0, 2.62, -3.74], [0.0, 0.64, -3.74], [-3.239, 0.008, -1.87], [-3.239, 3.253, -1.87], [0.0, 0.008, -1.87], [0.0, 3.253, -1.87], [-6.478, 0.008, -1.87], [-6.478, 3.253, -1.87], [-4.858, 2.62, -0.935], [-4.858, 0.64, -0.935], [-1.619, 2.62, -0.935], [-1.619, 0.64, -0.935], [-8.097, 2.62, -0.935], [-8.097, 0.64, -0.935], [-1.619, 0.008, 0.935], [-1.619, 3.253, 0.935], [-8.097, 0.008, 0.935], [-8.097, 3.253, 0.935], [-4.858, 0.008, 0.935], [-4.858, 3.253, 0.935], [-3.239, 2.62, 1.87], [-3.239, 0.64, 1.87], [0.0, 2.62, 1.87], [0.0, 0.64, 1.87], [-6.478, 2.62, 1.87], [-6.478, 0.64, 1.87], [0.0, 0.008, 3.74], [0.0, 3.253, 3.74], [-6.478, 0.008, 3.74], [-6.478, 3.253, 3.74], [-3.239, 0.008, 3.74], [-3.239, 3.253, 3.74], [-1.622, 2.616, 4.672], [-1.62, 0.633, 4.69], [-8.096, 2.619, 4.655], [-8.102, 0.643, 4.66], [-4.854, 2.618, 4.661], [-4.855, 0.639, 4.669], [-8.14, 5.215, 6.498], [-4.832, 5.208, 6.511], [-1.632, 5.205, 6.542], [-8.094, 3.239, 6.541], [-4.829, 3.231, 6.548], [-1.636, 3.222, 6.566], [-6.491, 0.634, 7.375], [-6.461, 2.608, 7.435], [-9.713, 2.593, 7.454], [-0.011, 0.612, 7.492], [-3.244, 0.591, 7.51], [-3.242, 2.573, 7.513], [-6.55, 5.189, 9.164], [-0.037, 5.206, 9.349], [-3.251, 5.133, 9.358], [-9.694, 3.227, 9.326], [-6.403, 3.226, 9.33], [-3.259, 3.149, 9.435], [-4.937, 0.524, 10.194], [-8.062, 0.672, 10.251], [-8.053, 2.654, 10.262], [-1.566, 2.524, 10.254], [-4.87, 2.474, 10.331], [-1.671, 0.547, 10.326], [-8.792, 0.165, 12.041], [-7.831, 3.561, 11.974], [-1.405, 3.139, 12.108], [-5.752, 4.995, 12.215], [-1.643, 5.192, 12.296], [-5.105, 2.671, 12.387], [-3.081, 2.6, 13.56], [-9.302, 2.84, 13.558], [-3.402, 5.207, 14.31], [-7.847, 0.351, 14.402], [-6.177, 2.597, 14.943], [-0.859, 0.268, 15.017], [-1.603, 2.548, 16.434], [-8.925, 4.007, 16.473], [-6.448, 5.207, 16.794], [-4.056, 3.901, 16.631], [-4.061, 1.283, 16.643], [-8.815, 1.417, 16.805], [-1.615, 5.195, 17.986], [-6.488, 2.629, 18.415], [-8.056, 5.168, 19.023], [-3.254, 2.608, 18.9], [-9.73, 2.593, 19.477], [-4.759, 5.228, 19.567], [-7.212, 3.9, 21.326], [-2.359, 1.3, 21.146], [-9.661, 5.198, 21.2], [-4.783, 2.598, 21.331], [-7.214, 1.29, 21.319], [-2.378, 3.908, 21.158], [-9.683, 2.59, 22.856], [-4.71, 5.199, 22.971], [-6.376, 2.636, 23.692], [-1.606, 5.212, 23.414], [-7.867, 5.198, 24.282], [-3.187, 2.554, 24.501]]}}], "notes_on_the_results": {"notes": ["in cell 1 one or more of the contact's atoms have at least four O neighbours, as in their oxide, which the mixed layer's thickness can miss; the barrier is that of this reacted interface", "at electron barriers under 0.37 eV the Fermi level is inside r²SCAN's own conduction band, whose electrons may hold the barrier up", "in its cell the two crystals have mixed, so the interface isn't abrupt: the barrier there is that of the mixed layer found, and not of the contact's own crystal and face, and the interface energy includes the heat of that reaction, as far as this thin cell and short search let it go", "the search could add or remove atoms at the chemical potentials given, as if from a reservoir, and the interface energy includes what that gained; had the two crystals been their only source, with pure elements left over, the same cells would give 0.52 J/m², or less if those elements reacted in turn"]}, "run_times": ["structure search with the learned potential PET-MAD (147 atoms): 579 s on 16 vCPUs (AMD EPYC).", "r²SCAN relaxation in our DFT code (147 atoms): 342 s on 16 vCPUs (AMD EPYC).", "r²SCAN single point in our DFT code (147 atoms): 1,994 s on 16 vCPUs (Intel Xeon)."]}